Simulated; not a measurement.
{"material": "HfO2, as a (001) film at 0% biaxial strain", "series": ["Fluorite oxides, in a cell of 32 formula units, as a (001) film at 0% strain: the host changes", "HfO2, in a cell of 32 formula units, as a film at 0% strain: the film's plane changes", "HfO2, in a cell of 32 formula units, as a (001) film: the strain changes"], "method": "Plane-wave PAW DFT in our DFT code, with static nuclei, in a neutral periodic cell of 32 formula units, Hf32O64. Structures were searched with the learned potential PET-MAD, which also proposed the steps, and relaxed on r²SCAN+rVV10's forces at the k-point (¼, ¼, ¼). Values in r²SCAN, PBEsol and LDA are each relaxed again in that functional, on its own lattice, and HSE06's are single points on the r²SCAN+rVV10 structures. Energies, gaps and charges are taken on four k-points that include Γ, after a search for lower electronic states, which also tries spin in the main method, and in the others if the gap is narrow. A gap is between the last filled and the first empty level there, a defect's included. The smooth cutoff is centred at 570 eV, or 510 eV in HSE06. The film is a bulk cell with no surfaces, whose plane is held at this strain from the same composition's stress-free polar phase (positive is tensile). It can stretch and shear out of that plane. The polar phase's long axis is a, its polar and spacer layers alternate along b, and its polar axis is c. Space groups are those of the pure oxides. The starting state was tested for a plateau by relaxing its atoms further, towards 0.001 eV/Å, and then its cell if they moved, and any fall of over 0.5 meV per formula unit was kept. The reversed states and any minimum on a route weren't tested so. The RPA (with screening to 400 eV) is a single point on r²SCAN's orbitals, with the r²SCAN+rVV10 structures folded back to their small cells (4×4×4 k-points for 12 atoms). Coordinations are Hoppe's effective ones, with their weighted bond lengths. Uniform reversal is a climbing elastic band on which the rows of anions along c are held in step, as is the ions' net shift along a and b. The atoms are otherwise free. A barrier is its top over the starting state. That top wasn't tested for a second unstable direction, so a lower way may lie beside it. The polarisation is half the charge that a reversal moves along c, by Berry phases. Those phases, and the images' and the reversed state's energies, are at (¼, ¼, ¼). The steepest slope is the field along c at which the band's own path would run downhill throughout. Nothing is relaxed in a field, so it only estimates the intrinsic coercive field. Real films switch by nuclei and moving walls, at lower fields. The free path holds no atoms, and its barrier depends on the cell's size. It was searched with PET-MAD, on which its way between the saddles rests. The other methods have only the saddle that is highest in the main one.", "known_errors": ["The checks against measurements give mean differences, for r²SCAN+rVV10 unless another method is named. Our marks were set beforehand. A value's is in brackets, and changes between compositions or stresses have to be within 50% of their size, with 80% going the right way.", "The polarisation by the tetragonal route, against spontaneous ones inferred from Y-doped HfO2 films: 12% off on 3 values (mark 20%). This met our marks.", "That polarisation, against √3 times the remanent one of (111) HfO2 films with Ce, Y or Zr: 2.1 times as large on 5 values (mark 20%); the changes are 46% off; 2 of 2 go the right way. This missed our marks. A remanent value counts only the part of a film that is polar and switches.", "The steepest slope of a uniform reversal's energy against its polarisation, on the route where it's least, against the coercive fields along c of (111) HfO2 films with Ce, Y or Zr: 7.7 times as large on 5 values (mark 50%). This missed our marks. Films switch by nuclei and moving walls.", "Barriers have no measured values. Other dopants weren't checked, nor the effects of vacancies or strain.", "VASP's r²SCAN+rVV10 differs by 4% on 22 barriers (of 74 meV per formula unit on average).", "In undoped crystals, on 24 barriers (of 106 meV per formula unit on average), the differences from the RPA are 5% for r²SCAN+rVV10, 7% for r²SCAN, 5% for PBEsol, 9% for LDA and 12% for HSE06.", "The free path is searched twice, the second time harder, and the lower sound one is kept. ", "Our DFT code warns that the Berry phases' mesh is coarse, but 2×2×4 k-points changed 15 polarisations by 0.3% at most.", "Another quasi-random arrangement of the dopants changed 48 uniform barriers by 11% on average, and 37 meV per formula unit at most."], "starting_state": {"r²SCAN+rVV10": {"a_b_c_A": [5.231, 5.019, 5.043], "volume_per_cation_site_A3": 33.1, "by_element": {"Hf": {"coordination": 6.8, "bond_A": 2.132, "bader_charge_e": 2.73}, "O": {"coordination": 3.4, "bond_A": 2.131, "bader_charge_e": -1.37}}, "mean_anion_shifts_from_fluorite_A": {"tetragonal_along_a": 0.351, "polar_along_c": 0.287, "antipolar_along_c": 0.286}, "mean_stress_in_the_plane_GPa": 0.1}, "gap_eV": {"r²SCAN+rVV10": 4.97, "HSE06": 6.14}}, "uniform_reversal": {"by the tetragonal structure": {"motion": "The threefold oxygens go back through their fluorite sites, and the same layers end polar.", "barrier_meV_per_formula_unit": {"r²SCAN+rVV10": 88.6, "r²SCAN": 87.1, "PBEsol": 82.9, "LDA": 83.2, "HSE06": 83.3, "RPA@r²SCAN": 88.2}, "polarisation_uC_per_cm2": {"r²SCAN+rVV10": 54.0, "r²SCAN": 52.1, "PBEsol": 54.4, "LDA": 56.8}, "steepest_slope_as_a_field_there_and_back_MV_per_cm": {"r²SCAN+rVV10": [19.0, 19.1], "r²SCAN": [18.8, 18.7], "PBEsol": [17.8, 17.8], "LDA": [19.1, 19.1]}, "reversed_state's_energy_meV_per_formula_unit": {"r²SCAN+rVV10": 0.0, "r²SCAN": 0.0, "PBEsol": 0.0, "LDA": 0.0}, "r²SCAN+rVV10": {"tetragonal_minimum": "yes", "anions'_mean_travel_against_the_cations_A": 0.573, "effective_charge_of_an_anion_over_that_travel_e": -1.95, "images": {"charge_switched_uC_per_cm2": [0.0, 6.9, 13.9, 21.5, 29.7, 38.2, 54.1, 69.8, 78.2, 86.6, 94.1, 101.1, 108.0], "energy_meV_per_formula_unit": [0.0, 10.3, 35.3, 63.6, 83.5, 88.6, 85.7, 88.6, 83.5, 63.7, 35.4, 10.5, 0.0], "largest_force_left_eV_per_A": 0.02}}, "top": {"r²SCAN+rVV10": {"a_b_c_A": [5.231, 5.019, 5.055], "volume_per_cation_site_A3": 33.17, "by_element": {"Hf": {"coordination": 6.3, "bond_A": 2.125, "bader_charge_e": 2.74}, "O": {"coordination": 3.2, "bond_A": 2.125, "bader_charge_e": -1.37}}, "mean_anion_shifts_from_fluorite_A": {"tetragonal_along_a": 0.292, "polar_along_c": -0.076, "antipolar_along_c": -0.048}, "mean_stress_in_the_plane_GPa": -0.2}, "gap_eV": {"r²SCAN+rVV10": 5.3, "HSE06": 6.45}}}, "with the layers changing roles": {"motion": "The spacer layers turn polar as the polar ones turn into spacers. Halfway is the Pbcn structure, or the tetragonal one where the antipolar shift vanishes.", "barrier_meV_per_formula_unit": {"r²SCAN+rVV10": 88.6, "r²SCAN": 87.1, "PBEsol": 82.9, "LDA": 83.2, "HSE06": 83.2, "RPA@r²SCAN": 88.4}, "polarisation_uC_per_cm2": {"r²SCAN+rVV10": 54.0, "r²SCAN": 52.1, "PBEsol": 54.4, "LDA": 56.8}, "steepest_slope_as_a_field_there_and_back_MV_per_cm": {"r²SCAN+rVV10": [19.9, 19.5], "r²SCAN": [19.4, 19.4], "PBEsol": [18.7, 19.2], "LDA": [19.3, 19.3]}, "reversed_state's_energy_meV_per_formula_unit": {"r²SCAN+rVV10": 0.0, "r²SCAN": 0.0, "PBEsol": 0.0, "LDA": 0.0}, "antipolar_shift_near_halfway_A": {"r²SCAN+rVV10": 0.03, "r²SCAN": 0.02, "PBEsol": 0.01, "LDA": 0.0}, "r²SCAN+rVV10": {"anions'_mean_travel_against_the_cations_A": 0.573, "effective_charge_of_an_anion_over_that_travel_e": -1.95, "images": {"charge_switched_uC_per_cm2": [0.0, 2.9, 5.8, 8.6, 11.5, 14.4, 17.4, 20.6, 24.0, 27.6, 32.0, 37.9, 40.7, 47.2, 54.7, 62.2, 68.1, 70.1, 75.8, 80.1, 83.8, 87.3, 90.5, 93.6, 96.5, 99.4, 102.2, 105.1, 108.0], "energy_meV_per_formula_unit": [0.0, 2.0, 7.5, 15.8, 26.4, 38.4, 50.7, 62.5, 72.8, 80.9, 86.5, 88.6, 88.3, 87.5, 87.1, 87.3, 88.3, 88.6, 86.6, 81.0, 72.8, 62.4, 50.7, 38.3, 26.3, 15.8, 7.5, 2.0, 0.0], "largest_force_left_eV_per_A": 0.06}}, "top": {"r²SCAN+rVV10": {"a_b_c_A": [5.231, 5.019, 5.055], "volume_per_cation_site_A3": 33.18, "by_element": {"Hf": {"coordination": 6.3, "bond_A": 2.125, "bader_charge_e": 2.74}, "O": {"coordination": 3.2, "bond_A": 2.124, "bader_charge_e": -1.37}}, "mean_anion_shifts_from_fluorite_A": {"tetragonal_along_a": 0.293, "polar_along_c": -0.078, "antipolar_along_c": 0.05}, "mean_stress_in_the_plane_GPa": -0.2}, "gap_eV": {"r²SCAN+rVV10": 5.3, "HSE06": 6.45}}}, "across the cation planes": {"motion": "The threefold oxygens go on through a plane of cations, by the Pbcm structure. That moves charge the opposite way to the other two routes.", "barrier_meV_per_formula_unit": {"r²SCAN+rVV10": 169.9, "r²SCAN": 184.3, "PBEsol": 172.6, "LDA": 168.7, "HSE06": 202.0, "RPA@r²SCAN": 181.5}, "polarisation_uC_per_cm2": {"r²SCAN+rVV10": 68.1, "r²SCAN": 69.3, "PBEsol": 67.7, "LDA": 67.4}, "steepest_slope_as_a_field_there_and_back_MV_per_cm": {"r²SCAN+rVV10": [17.7, 17.7], "r²SCAN": [18.5, 18.6], "PBEsol": [18.1, 18.1], "LDA": [18.5, 18.5]}, "reversed_state's_energy_meV_per_formula_unit": {"r²SCAN+rVV10": 0.0, "r²SCAN": 0.0, "PBEsol": 0.0, "LDA": 0.0}, "r²SCAN+rVV10": {"anions'_mean_travel_against_the_cations_A": 0.688, "effective_charge_of_an_anion_over_that_travel_e": -2.04, "images": {"charge_switched_uC_per_cm2": [0.0, 7.9, 18.8, 33.3, 50.4, 68.0, 85.8, 102.8, 117.4, 128.3, 136.1], "energy_meV_per_formula_unit": [0.0, 10.7, 44.8, 97.9, 149.3, 169.8, 149.1, 97.6, 44.5, 10.5, 0.0], "largest_force_left_eV_per_A": 0.05}}, "top": {"r²SCAN+rVV10": {"a_b_c_A": [5.231, 5.019, 4.912], "volume_per_cation_site_A3": 32.24, "by_element": {"Hf": {"coordination": 6.1, "bond_A": 2.113, "bader_charge_e": 2.72}, "O": {"coordination": 3.1, "bond_A": 2.1, "bader_charge_e": -1.36}}, "mean_anion_shifts_from_fluorite_A": {"tetragonal_along_a": 0.37, "polar_along_c": 0.614, "antipolar_along_c": 0.614}, "mean_stress_in_the_plane_GPa": 0.0}, "gap_eV": {"r²SCAN+rVV10": 4.99, "HSE06": 5.97}}}}, "easiest_uniform_route": {"r²SCAN+rVV10": "by the tetragonal structure or with the layers changing roles (within 2 meV)", "r²SCAN": "by the tetragonal structure or with the layers changing roles (within 2 meV)", "PBEsol": "by the tetragonal structure or with the layers changing roles (within 2 meV)", "LDA": "by the tetragonal structure or with the layers changing roles (within 2 meV)", "HSE06": "with the layers changing roles or by the tetragonal structure (within 2 meV)", "RPA@r²SCAN": "by the tetragonal structure or with the layers changing roles (within 2 meV)"}, "lowest_free_path_found": {"search": "PET-MAD relaxed 14 paths, towards 3 reversed states. The one that was kept, by its r²SCAN+rVV10 top, began as the route across the cation planes, taken by single rows of oxygen. It has 8 high summits in PET-MAD, of which r²SCAN+rVV10 refined 2.", "barrier_meV_per_formula_unit": {"r²SCAN+rVV10": 38.2, "r²SCAN": 38.5, "PBEsol": 34.8, "LDA": 37.0, "HSE06": 40.7}, "PET-MAD": {"deepest_well_on_the_way_under_both_polar_states_meV_per_formula_unit": 15}, "r²SCAN+rVV10": {"barrier_eV_per_cell": 1.22, "barrier_over_the_lowest_uniform_one": 0.43, "rows_of_oxygen_at_the_top": {"under a fifth of the way": 4, "on their way": 4, "over four fifths of the way": 0}}, "top": {"r²SCAN+rVV10": {"a_b_c_A": [5.231, 5.019, 5.057], "angles_deg": [87.3, 90.0, 90.0], "volume_per_cation_site_A3": 33.15, "by_element": {"Hf": {"coordination": 6.7, "bond_A": 2.129, "bader_charge_e": 2.73}, "O": {"coordination": 3.4, "bond_A": 2.127, "bader_charge_e": -1.36}}, "mean_anion_shifts_from_fluorite_A": {"tetragonal_along_a": 0.341, "polar_along_c": 0.412, "antipolar_along_c": 0.413}, "mean_stress_in_the_plane_GPa": 0.6}, "gap_eV": {"r²SCAN+rVV10": 5.07, "HSE06": 6.21}}}, "changes": {"from": "HfO2, stress-free", "the barrier to uniform reversal by the tetragonal structure, in meV per formula unit": {"r²SCAN+rVV10": 3.0, "r²SCAN": 2.5, "PBEsol": 3.1, "LDA": 4.3, "HSE06": 3.1, "RPA@r²SCAN": 4.3, "methods_agree_on_the_sign": "yes"}, "the barrier to uniform reversal with the layers changing roles, in meV per formula unit": "Not compared, as the two cases' bands pass by different structures halfway.", "the barrier to uniform reversal across the cation planes, in meV per formula unit": {"r²SCAN+rVV10": 2.2, "r²SCAN": 2.3, "PBEsol": 2.1, "LDA": 2.5, "HSE06": 1.9, "RPA@r²SCAN": 1.3, "methods_agree_on_the_sign": "too close to tell"}, "the barrier on the lowest free path found, in meV per formula unit": {"r²SCAN+rVV10": -22.7, "r²SCAN": -26.9, "PBEsol": -25.2, "LDA": -22.7, "methods_agree_on_the_sign": "yes"}, "the polarisation that reverses by the tetragonal structure, in μC/cm²": {"r²SCAN+rVV10": 0.1, "r²SCAN": -0.1, "PBEsol": 0.0, "LDA": -0.1, "methods_agree_on_the_sign": "too close to tell"}, "the polarisation that reverses across the cation planes, in μC/cm²": {"r²SCAN+rVV10": -0.1, "r²SCAN": 0.0, "PBEsol": 0.0, "LDA": 0.0, "methods_agree_on_the_sign": "too close to tell"}}, "r²SCAN+rVV10_structure_at_the_top_by_the_tetragonal_structure": {"cell_A": [[10.462, 0.0, 0.0], [0.0, 10.037, 0.0], [-0.006, -0.003, 10.109]], "fractional_positions": {"Hf": "0.9963 0.0014 0.0240; 0.9962 0.0014 0.5240; 0.0037 0.2489 0.2739; 0.0037 0.2489 0.7739; 0.9963 0.5014 0.0240; 0.9962 0.5014 0.5240; 0.0037 0.7489 0.2739; 0.0037 0.7489 0.7739; 0.2537 0.0012 0.2740; 0.2537 0.0012 0.7740; 0.2462 0.2487 0.0240; 0.2462 0.2487 0.5240; 0.2537 0.5012 0.2740; 0.2537 0.5012 0.7740; 0.2462 0.7487 0.0240; 0.2462 0.7487 0.5240; 0.4963 0.0014 0.0240; 0.4963 0.0014 0.5240; 0.5037 0.2489 0.2739; 0.5037 0.2489 0.7739; 0.4963 0.5014 0.0240; 0.4963 0.5014 0.5240; 0.5037 0.7489 0.2739; 0.5037 0.7489 0.7739; 0.7537 0.0012 0.2739; 0.7537 0.0012 0.7740; 0.7463 0.2487 0.0240; 0.7463 0.2487 0.5240; 0.7537 0.5012 0.2739; 0.7537 0.5012 0.7739; 0.7463 0.7487 0.0240; 0.7463 0.7487 0.5240", "O": "0.1499 0.1198 0.1462; 0.1000 0.1197 0.3961; 0.1499 0.1198 0.6462; 0.1000 0.1197 0.8961; 0.0941 0.3671 0.1365; 0.1560 0.3671 0.3866; 0.0941 0.3671 0.6365; 0.1560 0.3671 0.8866; 0.1499 0.6198 0.1462; 0.1000 0.6197 0.3961; 0.1499 0.6198 0.6462; 0.1000 0.6197 0.8961; 0.0941 0.8671 0.1366; 0.1560 0.8671 0.3866; 0.0941 0.8671 0.6366; 0.1560 0.8671 0.8866; 0.3999 0.1301 0.1464; 0.3500 0.1302 0.3964; 0.3999 0.1301 0.6464; 0.3500 0.1302 0.8964; 0.3441 0.3828 0.1367; 0.4060 0.3829 0.3867; 0.3441 0.3828 0.6367; 0.4060 0.3829 0.8867; 0.3999 0.6301 0.1464; 0.3500 0.6302 0.3964; 0.3999 0.6301 0.6464; 0.3500 0.6302 0.8964; 0.3441 0.8828 0.1368; 0.4059 0.8829 0.3867; 0.3441 0.8827 0.6368; 0.4059 0.8829 0.8867; 0.6499 0.1199 0.1461; 0.6000 0.1197 0.3960; 0.6499 0.1198 0.6461; 0.6000 0.1197 0.8960; 0.5941 0.3672 0.1366; 0.6560 0.3671 0.3866; 0.5941 0.3672 0.6366; 0.6560 0.3671 0.8866; 0.6499 0.6198 0.1461; 0.6000 0.6197 0.3960; 0.6499 0.6198 0.6461; 0.6000 0.6197 0.8960; 0.5941 0.8672 0.1366; 0.6560 0.8671 0.3866; 0.5941 0.8672 0.6366; 0.6560 0.8671 0.8866; 0.8999 0.1301 0.1463; 0.8500 0.1301 0.3963; 0.8999 0.1301 0.6463; 0.8500 0.1302 0.8963; 0.8441 0.3828 0.1367; 0.9059 0.3829 0.3866; 0.8441 0.3828 0.6367; 0.9059 0.3829 0.8866; 0.8999 0.6301 0.1463; 0.8500 0.6302 0.3963; 0.8999 0.6301 0.6463; 0.8500 0.6302 0.8963; 0.8441 0.8828 0.1367; 0.9059 0.8828 0.3866; 0.8441 0.8828 0.6367; 0.9059 0.8829 0.8866"}}, "run_times": ["tighter r²SCAN+rVV10 relaxations of the phases in our DFT code, 7 runs (96 atoms): 50 to 161 s each on 8 vCPUs (AMD EPYC, Intel Xeon).", "one route's r²SCAN+rVV10 relaxations and elastic bands in our DFT code, with starts and steps from PET-MAD, 3 runs (96 atoms): 787 to 4,125 s each on 4 vCPUs (AMD EPYC).", "a search for paths with PET-MAD, and its r²SCAN+rVV10 saddles in our DFT code (96 atoms): 843 s on 8 vCPUs (AMD EPYC).", "a search for paths with PET-MAD, and its r²SCAN+rVV10 saddles in our DFT code (96 atoms): 1,126 s on 16 vCPUs (AMD EPYC).", "r²SCAN+rVV10 single points in our DFT code, with a search for lower electronic states and Bader charges (96 atoms): 1,484 s on 8 vCPUs (AMD EPYC).", "the phases, bands and saddle relaxed again in r²SCAN, in our DFT code, with steps from PET-MAD (96 atoms): 3,591 s on 4 vCPUs (AMD EPYC).", "tighter r²SCAN relaxations of the phases in our DFT code (96 atoms): 353 s on 8 vCPUs (AMD EPYC).", "r²SCAN single points in our DFT code, with a search for lower electronic states (96 atoms): 688 s on 8 vCPUs (AMD EPYC).", "the phases, bands and saddle relaxed again in PBEsol, in our DFT code, with steps from PET-MAD (96 atoms): 2,036 s on 4 vCPUs (AMD EPYC).", "tighter PBEsol relaxations of the phases in our DFT code (96 atoms): 261 s on 8 vCPUs (AMD EPYC).", "PBEsol single points in our DFT code, with a search for lower electronic states (96 atoms): 198 s on 8 vCPUs (AMD EPYC).", "the phases, bands and saddle relaxed again in LDA, in our DFT code, with steps from PET-MAD (96 atoms): 2,592 s on 4 vCPUs (AMD EPYC).", "tighter LDA relaxations of the phases in our DFT code (96 atoms): 216 s on 8 vCPUs (AMD EPYC).", "LDA single points in our DFT code, with a search for lower electronic states (96 atoms): 166 s on 8 vCPUs (AMD EPYC).", "HSE06 single points in our DFT code, with a search for lower electronic states (96 atoms): 77 s on one H200.", "single point with r²SCAN, then the RPA, in our DFT code, 2 runs (12 atoms): 19 to 20 s each on one H100.", "single point with r²SCAN, then the RPA, in our DFT code, 6 runs (12 atoms): 16 to 20 s each on one H200.", "r²SCAN+rVV10 single points in our DFT code, with a search for lower electronic states and Berry phases (96 atoms): 2,312 s on 8 vCPUs (AMD EPYC).", "r²SCAN single points in our DFT code, with a search for lower electronic states and Berry phases (96 atoms): 2,195 s on 8 vCPUs (AMD EPYC).", "PBEsol single points in our DFT code, with a search for lower electronic states and Berry phases (96 atoms): 636 s on 8 vCPUs (AMD EPYC).", "LDA single points in our DFT code, with a search for lower electronic states and Berry phases (96 atoms): 608 s on 8 vCPUs (AMD EPYC)."]}